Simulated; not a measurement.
{"formula": "Ca3C3S", "space_group": "Cm", "property": "orbital make-up of the electronic states", "method": {"name": "r²SCAN, with Löwdin's projections of the states", "program": "our DFT code", "known_error": "In our tests on 61 crystals, our DFT code and VASP agreed within 0.05 eV on a centre and 1 point on a share nine times in ten, but another choice of orbitals often changes a share by 10 to 60% of itself, and typically moves a centre by 0.1 eV, or by 0.3 for an early metal's d and 0.7 for a metal's p."}, "notes": ["Our DFT code projects the states on free atoms' orbitals, made orthogonal by Löwdin's method, and our own script averages over energy, so counts and shares are approximate.", "A shell's centre is the mean energy of the middle 80% of its filled states, over all its element's atoms, and its marks are the means around their 10% and 90% points. Its count includes its share of the bonds, so a formally empty shell has one too.", "Energies are from the valence-band top, and states are counted down to −17 eV. A shell may have gaps between its marks, so its centre is a mean and needn't be a level. Weight in a distant band can pull a mark far out, and the centre too.", "The shares of the highest filled and the lowest empty state are means over any states that are degenerate with them. Those within 0.3 eV can differ, since a flatter band nearby can outweigh that state.", "The rest of the states lies in shells that aren't named, such as most elements' outer s, or in no orbital, as between the atoms. Most metals' empty p shells aren't projected on, so their neighbours' counts and shares take in part of that weight.", "The empty d shell of Ca is projected on for the shares, and not for the counts.", "The d shell of Ca is wide enough to take in part of the neighbours' states, so its weight in the filled states can be too high.", "The remaining notes are on the crystal's structure and ground state.", "The gap in r²SCAN is typically 20 to 30% too narrow, by our tests."], "structure": {"cell": {"a": 7.279, "b": 3.916, "c": 9.679, "beta": 109.31}, "sites": [["Ca", "2a", 0, 0, 0], ["Ca", "2a", 0.1827, 0, 0.6874], ["Ca", "2a", 0.3779, 0, 0.326], ["C", "2a", 0.5975, 0, 0.8469], ["C", "2a", 0.6749, 0, 0.9917], ["C", "2a", 0.7471, 0, 0.1369], ["S", "2a", 0.7729, 0, 0.5048]], "relaxed_in": "r²SCAN", "starting_structure": "a calculated one from the Open Quantum Materials Database"}, "values": {"filled_shells": {"C 2p": {"electrons_per_atom": 3.6, "centre_eV": null, "lower_mark_eV": null, "upper_mark_eV": -0.5}, "S 3p": {"electrons_per_atom": 5.4, "centre_eV": -2.71, "lower_mark_eV": -3.7, "upper_mark_eV": -2.1}}, "shares_within_0.3_eV_of_the_valence_band_top_percent": {"C 2p": 78, "Ca 3d": 19, "S 3p": 2, "the rest": 2}, "shares_within_0.3_eV_of_the_conduction_band_bottom_percent": {"Ca 3d": 68, "C 2p": 20, "S 3p": 1, "the rest": 12}, "shares_of_the_highest_filled_state_percent": {"C 2p": 79, "Ca 3d": 17, "S 3p": 2, "the rest": 1}, "shares_of_the_lowest_empty_state_percent": {"Ca 3d": 69, "C 2p": 18, "S 3p": 1, "the rest": 12}}, "ground_state": {"method": "r²SCAN", "program": "our DFT code", "energy_above_hull_meV_per_atom": 119, "magnetic_order": "none"}, "notes_on_the_results": {"notes": ["Part of C 2p lies far down, among the s bands, which pull its lower mark down to −10.3 eV, and can pull its centre too, which comes out at −3.71 eV, so neither is given as a value.", "The remaining notes are on the crystal's structure and ground state.", "Another structure of this formula, one from OQMD in space group Cm too but with its atoms arranged differently, lies 40 meV per atom below the crystal."]}, "run_times": {"this_property": ["Our DFT code, r²SCAN single point with density of states, 2 runs (7 atoms, 8×8×8 k-mesh, 17×17×17 k-mesh for the density of states): 71 s to 2.0 min each on 16 vCPUs (Intel Xeon).", "Of these, the runs added for the analysis of the shells (methods run: r²SCAN) used 19 vCPU-minutes.", "Of these, the runs added for the analysis of the band edges (methods run: r²SCAN) used 32 vCPU-minutes.", "A calculation may also rest on runs that weren't added for it."]}}